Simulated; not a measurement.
{"formula": "Mg2Si", "space_group": "Fm-3m", "property": "the band gap as a Kohn–Sham gap plus an explicit derivative discontinuity", "method": {"name": "the GLLB-SC potential, starting from the crystal as relaxed in r²SCAN", "program": "GPAW 26.7.0", "run_in": "GLLB-SC", "in_general": "Kuisma and colleagues' potential (2010) models exact exchange, and jumps when an electron is added. It runs self-consistently on the ground state's structure, in any antiferromagnetic order, without spin–orbit coupling. Against measured gaps (Tran and Blaha's list, 2017), at measured cells, ours err by 0.35 eV without bias for 29 common s–p semiconductors. They average 0.8 eV too high for 19 wide-gap insulators, and 0.9 too low for four copper(I) compounds. GPAW gives the levels and the discontinuity, and our own scripts find the band edges. Any check in JDFTx uses pseudopotentials from an atomic solver of our own, since it can't read GPAW's files."}, "values": {"band_gap_in_GLLB-SC_in_eV": 0.65, "excess_of_the_least_direct_gap_over_the_band_gap_in_GLLB-SC_in_eV": 1.88}, "structure": {"cell": {"a": 6.338}, "sites": [["Mg", "8c", 0.25, 0.25, 0.25], ["Si", "4a", 0, 0, 0]], "relaxed_in": "r²SCAN", "starting_structure": "a measured one from the Crystallography Open Database"}, "notes_on_the_results": {"notes": ["Band gap in GLLB-SC, by GPAW, on the structure that r²SCAN gave: 0.65 eV, indirect, from Γ to X. The least direct gap is 2.53 eV, at X.", "The Kohn–Sham levels lie 0.41 eV apart, and the derivative discontinuity raises the empty ones by 0.24 eV.", "Band gap in r²SCAN itself, by our DFT code in the ground state: 0.44 eV, indirect, from Γ to X."]}, "run_times": {"this_calculation": ["GPAW, GLLB-SC ground state and band-edge search (3 atoms, 7×7×7 k-mesh): 28 s on 16 vCPUs (AMD EPYC)."]}}